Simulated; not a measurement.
{"property": "binding energies and charge levels of a defect pair", "host": "wurtzite ZnO", "formula": "ZnO", "space_group": "P6_3mc", "defect": "F on a site of O next to Na on a site of Zn", "symbol": "F_O–Na_Zn", "method": "The defects' values and the gaps are calculated by DFT, and not measured. The main ones are the hybrid HSE06's, with PBE0's and r²SCAN's beside them where those were obtained. The program is the DFT code, a plane-wave PAW code, at 420 eV, with one mean-value k-point in each supercell. In every functional the cell is held at r²SCAN's lattice, and the host's sites and the distances between them are r²SCAN's. At each charge r²SCAN relaxed many starts in the small cell (sites, bonds made or broken, spins and random moves), and the best of those in the main cell. HSE06 then relaxed the best few at the charges that might be stable, with further starts where a carrier might settle on one atom. PBE0, whose gap is wider, relaxed HSE06's lowest states again. Charged cells have Kumagai and Oba's correction (Phys. Rev. B 89, 195205), by our own code, with the static permittivity. Band edges are the perfect crystal's in the same functional, a hybrid's from a coarse mesh plus r²SCAN's change to a fine one, and they aren't shifted to the measured gap. As a check of the size, r²SCAN's lowest structures were relaxed again in the large cell. There is no spin–orbit coupling, dispersion term or vibrational energy. Each run's spin is collinear and fixed. Open shells with no net spin were tried only on dangling bonds in a covalent crystal, or where some moments had turned over by themselves. Holes on separate anions were mostly tried only with parallel spins, so their net spin is undecided.", "known_error": "Against 60 measured levels of pairs, most of them in Si and none a deep one in an oxide, this method's HSE06 missed by 0.09 eV on average and by at most 0.42, so close levels or spins may be in the wrong order, and 14 of the 60 came out metastable or at or beyond a band's edge. Against 18 measured binding energies HSE06 missed by 0.21 eV on average and by at most 0.74, nearly always binding too strongly. Other functionals' values weren't checked against measurements. Levels in wide-gap oxides and nitrides are probably less sure, since they move with the share of exact exchange. The large cell moved about 95% of r²SCAN's levels and bindings by 0.09 eV or less, though it tends to move a layered host's further. Searching 61 defects again, with three times the random moves, found a lower state in HSE06 for 5 of them, by 0.2 to 0.5 eV, and at 7 of 183 stable charges.", "definitions": "The two parts are nearest neighbours of their kinds of site, and an interstitial lies beside its partner or on an atom beside it. A binding energy is the separate parts' energy less the pair's, so it's positive where they attract. At a fixed charge the parts share it in the cheapest way that their counted states allow, which may leave a hole (h⁺) or an electron (e⁻) to the crystal. At a given Fermi level each has its own stable charge, and electrons come and go at that level. A neutral defect is the lowest of its neutral state and its charged ones with their carriers given to the crystal, at the band's edge or self-trapped. Each charge has the lowest sites, shape and spin that were found for it, so a level may join states on unlike sites. Levels are thermodynamic. Stable charges, structures and unlabelled values are HSE06's. A level at or just beyond an edge is of a localised state, and may lie inside the real gap, above all where HSE06's is too narrow. Another functional's values are for the same charges, from its own valence band, and may lie outside its own gap. They're left out where no such state was obtained in it, or its lowest isn't counted. A state isn't counted if a carrier has over 30% of its weight spread on the far half of the atoms, so shallow, hydrogen-like levels are missing, and such a donor or acceptor shows as charged across the gap. Nor is one in which the host breaks down at an extreme charge, by joining its anions with more holes than the parts bring or by further atoms leaving their sites, though most that have a milder charge's shape do count, as do most pairs with v_O at +2. Such states weren't searched in full. A state's energy is its cell's less the perfect cell's, with its electrons exchanged at the valence band's top and no reservoir for its atoms. Its nearest atoms are in Å from its middle. An atom's moment is the spin in its share of the cell, which can be a neighbour's dangling bond's. A small v is a vacancy.", "notes_with_values_in_HSE06_unless_they_name_another_method": ["Some of these results are doubtful; see the notes after them."], "band_gap_eV": {"HSE06": 2.53, "PBE0": 3.21, "r2SCAN": 1.24}, "binding_energies": {"at_fixed_charge": [{"reaction": "F_O(+1) + Na_Zn(-1) → F_O–Na_Zn(0)", "binding_eV": {"HSE06": 0.95, "PBE0": 0.95, "r2SCAN": 0.92, "r2SCAN_in_the_large_cell": 0.91}}], "by_fermi_level_in_HSE06": [{"fermi_level": "the valence band's top", "reaction": "F_O(+1) + Na_Zn(-1) → F_O–Na_Zn(0)", "binding_eV": {"HSE06": 0.95}}, {"fermi_level": "mid-gap", "reaction": "F_O(+1) + Na_Zn(-1) → F_O–Na_Zn(0)", "binding_eV": {"HSE06": 0.95}}, {"fermi_level": "the conduction band's bottom", "reaction": "F_O(+1) + Na_Zn(-1) → F_O–Na_Zn(0)", "binding_eV": {"HSE06": 0.95}}], "between_neutral_defects_in_HSE06": {"binding_eV": {"HSE06": 3.48}, "with_their_carriers_in_the_crystal": ["F_O(+1)", "Na_Zn(-1)"]}, "further_apart_in_r2SCAN": {"charge": 0, "about": "Some pairings beyond nearest neighbours, on the nearest pair's kinds of site, each relaxed once at its spin, with no search. A negative energy means that it's bound more strongly.", "pairings": [{"sites_apart_Å": 3.23, "energy_above_the_nearest_pair_eV": {"r2SCAN": 0.52}}, {"sites_apart_Å": 3.79, "energy_above_the_nearest_pair_eV": {"r2SCAN": 0.55}}, {"sites_apart_Å": 4.57, "energy_above_the_nearest_pair_eV": {"r2SCAN": 0.54}}]}}, "stable_charges_in_HSE06": [0], "charge_transition_levels": [], "parts_alone": {"F_O": {"stable_charges_in_HSE06": [1], "charge_transition_levels": []}, "Na_Zn": {"stable_charges_in_HSE06": [-1], "charge_transition_levels": []}}, "states": [{"method": "HSE06", "charge": 0, "stable_for_fermi_levels_eV": [0.0, 2.53], "net_spin_μB": 0, "structure": "One F lies on a 4-fold site of O, with 3 Zn at 2.10 to 2.14 Å and 1 Na at 2.19 Å. One Na lies on a 4-fold site of Zn, with 3 O at 2.16 to 2.18 Å and 1 F at 2.19 Å. Those two atoms are 2.19 Å apart.", "energy_eV": {"HSE06": 1591.031}, "of_which_Kumagai_Oba_correction_eV": 0, "nearest_atoms": ["F 0.00 1.04 -0.34", "Na 0.00 -1.04 0.34", "Zn -1.78 1.85 0.43", "Zn 1.78 1.85 0.43", "Zn 0.00 0.81 -2.46", "O -1.77 -2.08 -0.33", "O 1.77 -2.08 -0.33", "O 0.00 -1.05 2.52"], "next_state_found": {"method": "HSE06", "higher_by_eV": {"HSE06": 0.05}, "net_spin_μB": 0, "structure": "One F lies on a 4-fold site of O, with 3 Zn at 2.12 Å and 1 Na at 2.21 Å. One Na lies on a 4-fold site of Zn, with 3 O at 2.16 Å and 1 F at 2.21 Å. Those two atoms are 2.21 Å apart."}}], "search": {"charges_tried": [-2, -1, 0, 1], "r2SCAN_relaxations_in_the_small_cell": 134, "r2SCAN_relaxations_in_the_main_cell": 5, "HSE06_relaxations": 6}, "host_crystal": {"lattice": "relaxed in r²SCAN", "primitive_cell_Å": ["3.2351 0.0000 0.0000", "-1.6176 2.8017 0.0000", "0.0000 0.0000 5.2112"], "atoms_Å": ["Zn 0.0000 1.8678 5.2096", "Zn 1.6176 0.9339 2.6040", "O 0.0000 1.8678 1.9767", "O 1.6176 0.9339 4.5823"], "static_permittivity_in_r2SCAN_xx_yy_zz": [8.8, 8.8, 9.7], "supercells": {"small": {"atoms": 72, "nearest_image_Å": 10}, "main": {"atoms": 140, "nearest_image_Å": 12.4, "matrix": [[2, 4, -1], [1, -3, -1], [-4, -3, -1]], "k_point": [0.23, -0.23, 0.25]}, "large": {"atoms": 280, "nearest_image_Å": 16}}}, "notes_on_the_results": {"notes_with_values_in_HSE06_unless_they_name_another_method": ["Na_Zn(+1) has a state whose carrier is too diffuse for this cell (37% of it is on the far half of the atoms), which isn't counted. As the cell gives it, it would be stable by up to 0.08 eV, so a level near that band may be missing.", "Na_Zn(0) has a state whose carrier is too diffuse for this cell (36% of it is on the far half of the atoms), which isn't counted. As the cell gives it, it would be stable by up to 0.20 eV, so a level near that band may be missing.", "HSE06 localised no hole on Na_Zn, so a deep level is probably missing. Published DFT with a correction for holes (Lany and Zunger, 2009, arXiv:0905.0018) puts the hole on one O, and (0/-1) at 0.79 eV above the valence band. If so, bindings between neutral defects or at a Fermi level under that one may be off by up to that much."]}, "run_times": ["search of many r²SCAN relaxations, four at a time, in the small cell, 7 runs (72 atoms): 326 to 1,064 s each on 16 vCPUs (AMD EPYC).", "r²SCAN relaxation, in the main cell, 13 runs: 40 to 112 s each on 8 vCPUs (AMD EPYC, Intel Xeon).", "HSE06 band edges, in the primitive cell (4 atoms): 8 s on 32 vCPUs (AMD EPYC).", "r²SCAN band edges, in the primitive cell, 2 runs (4 atoms): 5 to 10 s each on 32 vCPUs (AMD EPYC).", "HSE06 relaxation, in the main cell, 7 runs: 5 to 28 s each on one H100.", "r²SCAN relaxation, in the large cell: 57 s on 32 vCPUs (AMD EPYC).", "r²SCAN relaxation, in the large cell: 5 s on one H100.", "PBE0 relaxation, in the main cell, 2 runs: 5 to 6 s each on one H100.", "PBE0 band edges, in the primitive cell (4 atoms): 7 s on 32 vCPUs (AMD EPYC)."]}